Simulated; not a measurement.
{"formula": "C4H14Br2N2NiO6", "space_group": "P2_1/c", "property": "magnetic ground state among collinear orders", "method": {"name": "r²SCAN+U+rVV10 (U = 2.4 eV on Ni)", "program": "dft", "known_error": "On oxides and halides with a U in our tests, it told rightly whether a magnet has a net moment or is an antiferromagnet in 158 of 184, missed measured ordered moments by 0.3 μB on average, and gave an order to 10 of 11 that really have none. Its competing phases and elements may have used any of our builds. Put on one zero, their energies agreed within 0.13 meV per atom in nine of ten, but about one magnetic run in fifty ended in another state."}, "notes": ["The moments are spins alone, and a site's is that within a sphere whose radius is about 0.4 of its atom's shortest bond.", "In our tests on oxides of divalent Mn or Ni, the gap in r²SCAN with a U was mostly too narrow, by up to 1.8 eV."], "caution": "Some of these results are doubtful; see the notes after them.", "values": {"magnetic_order": "ferromagnetic", "kind_of_order_is_decided_in_this_method": false, "net_moment_μB_per_formula_unit": 2.0, "magnetisation_T": 0.084, "site_moments_μB": {"Ni": 1.73}, "list_of_orders": [{"order": "spins opposed in none of the Ni–Ni pairs at 5.23 Å, none at 5.86 Å and all at 11.35 Å", "energy_meV_per_magnetic_atom": 0.0}, {"order": "parallel spins", "energy_meV_per_magnetic_atom": 0}, {"order": "spins opposed in half of the Ni–Ni pairs at 5.23 Å, none at 5.86 Å and half at 11.35 Å", "energy_meV_per_magnetic_atom": 0.2}, {"order": "spins opposed in half of the Ni–Ni pairs at 5.23 Å, all at 5.86 Å and half at 11.35 Å", "energy_meV_per_magnetic_atom": 0.2}, {"order": "spins opposed in all of the Ni–Ni pairs at 5.23 Å, none at 5.86 Å and none at 11.35 Å", "energy_meV_per_magnetic_atom": 0.4}]}, "structure": {"cell": {"a": 11.769, "b": 5.859, "c": 8.673, "beta": 111.3}, "sites": [["N", "4e", 0.3674, 0.2148, 0.9547], ["H", "4e", 0.0701, 0.6691, 0.1866], ["H", "4e", 0.1854, 0.7175, 0.1335], ["H", "4e", 0.2597, 0.1823, 0.7033], ["H", "4e", 0.2758, 0.0359, 0.2805], ["H", "4e", 0.3523, 0.0595, 1.0005], ["H", "4e", 0.3854, 0.1634, 0.5471], ["H", "4e", 0.4446, 0.205, 0.9247], ["Ni", "2a", 0, 0, 0], ["C", "4e", 0.1421, 0.2545, 0.8328], ["C", "4e", 0.262, 0.2127, 0.308], ["O", "4e", 0.0485, 0.1534, 0.2312], ["O", "4e", 0.0969, 0.7091, 0.0952], ["O", "4e", 0.1453, 0.1296, 0.9523], ["Br", "4e", 0.389, 0.7006, 0.158]], "relaxed_in": "r²SCAN+U+rVV10 (U = 2.4 eV on Ni)", "starting_structure": "a measured one from the Crystallography Open Database"}, "ground_state": {"method": "r²SCAN+U+rVV10", "program": "dft", "energy_above_hull_meV_per_atom": 84}, "notes_on_the_results": {"notes": ["By their coarse meshes of k-points, the list's energies can be several meV off.", "The lowest orders that were compared lie within 1 meV per magnetic atom of each other, so in this method the crystal would order only below about 10 K, if at all, unless other pairs of spins couple more strongly.", "The magnetic order is undecided, since the lowest states are too close to rank with confidence. One of them has opposed spins and no net moment, and the values are for another.", "This is the lowest state found from seven collinear starts. The list's distances and energies, per Ni, are from rougher runs with fewer k-points, on the structure relaxed from parallel spins. With the full k-points, and relaxed only where that promised a gain, the best other state lies within 0.1 meV per Ni of it. In the rougher runs, an opposed order at +0.4 meV per Ni has a gap in r²SCAN+U+rVV10 that is 0.12 eV wider than parallel spins'. The list leaves out further states, from +0.4 up."]}}